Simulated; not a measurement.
{"series": "Exchange of Et in InEt2(hmds) with a co-reactant, in the gas", "what_changes": "the co-reactant", "about": "These values are gathered from the members' own records, and the series may have further members that aren't given here. A pair of members is compared in the methods that have both. The methods disagree on it if two put it in opposite orders, each by more than any stated margin, and it's otherwise too close to tell if one is within that margin. Signs are counted likewise. A percentage is null where the mean size is within the margin. Agreement between methods doesn't show that they're right.", "quantities": [{"quantity": "the reaction's enthalpy at 298 K, in kJ/mol", "methods_and_checks": ["Single points, in Gaussian bases, on PBE0-D3(BJ) structures, with shared vibrational and spin–orbit terms. CCSD(T) is in a triple-zeta basis, with MP2's correction to quadruple zeta. A member may never have been made. The check that follows covers only the members that are marked as within it. On 30 measured exchange enthalpies (nearly all the mean, per ligand, of replacing all of a centre's halides, methyls or hydrides with HF or water), ωB97M-V is off by a mean of 5 kJ/mol (11%), and passes the marks that were set beforehand."], "members": [{"member": "HF, which leaves F on the centre and gives H–Et", "ωB97M-V": -104.8, "PBE0-D3(BJ)": -100.0, "r²SCAN-D4": -116.8, "ωB97M(2)": -108.7, "CCSD(T)": -99.3}, {"member": "NH3, which leaves NH2 on the centre and gives H–Et", "ωB97M-V": -36.9, "PBE0-D3(BJ)": -34.6, "r²SCAN-D4": -40.4, "ωB97M(2)": -40.3, "CCSD(T)": -37.8}, {"member": "H2O, which leaves OH on the centre and gives H–Et", "ωB97M-V": -59.6, "PBE0-D3(BJ)": -56.8, "r²SCAN-D4": -68.6, "ωB97M(2)": -64.7, "CCSD(T)": -59.1}], "agreement": {"margin": 4.0, "all methods": {"on_each_member's_sign": {"agree": 3, "disagree": 0}, "on_each_pair's_order": {"agree": 3, "disagree": 0}}, "PBE0-D3(BJ) against ωB97M-V": {"on_each_member's_sign": {"agree": 3, "disagree": 0}, "on_each_pair's_order": {"agree": 3, "disagree": 0}, "mean_difference": 3.3, "mean_absolute_difference_as_percent_of_the_mean_size": 4.9, "mean_absolute_difference_in_changes_between_members_as_percent_of_their_mean_size": 3.7}, "r²SCAN-D4 against ωB97M-V": {"on_each_member's_sign": {"agree": 3, "disagree": 0}, "on_each_pair's_order": {"agree": 3, "disagree": 0}, "mean_difference": -8.17, "mean_absolute_difference_as_percent_of_the_mean_size": 12.2, "mean_absolute_difference_in_changes_between_members_as_percent_of_their_mean_size": 12.5}, "ωB97M(2) against ωB97M-V": {"on_each_member's_sign": {"agree": 3, "disagree": 0}, "on_each_pair's_order": {"agree": 3, "disagree": 0}, "mean_difference": -4.13, "mean_absolute_difference_as_percent_of_the_mean_size": 6.2, "mean_absolute_difference_in_changes_between_members_as_percent_of_their_mean_size": 2.5}, "CCSD(T) against ωB97M-V": {"on_each_member's_sign": {"agree": 3, "disagree": 0}, "on_each_pair's_order": {"agree": 3, "disagree": 0}, "mean_difference": 1.7, "mean_absolute_difference_as_percent_of_the_mean_size": 3.4, "mean_absolute_difference_in_changes_between_members_as_percent_of_their_mean_size": 9.4}}}, {"quantity": "the saddle point's enthalpy over the separate reactants at 298 K, in kJ/mol", "methods_and_checks": ["Single points, in Gaussian bases, on PBE0-D3(BJ) structures, with shared vibrational and spin–orbit terms. CCSD(T) is in a triple-zeta basis, with MP2's correction to quadruple zeta. A member may never have been made. The check that follows covers only the members that are marked as within it. A check on 9 measured activation energies (of β-hydride elimination from alkyls of B, Al and Ga, and of the decay of SiH4, Si2H6 and GeH4) missed its marks, as only 5 gave a saddle in PBE0. With ωB97M-V added for such saddles, 9 of the same cases give one, and ωB97M-V is off by a mean of 10 kJ/mol (6.3%), and most on Si2H6, whose saddle lies under its products. Its changes between like molecules are 83% off, and too few are clear for a verdict. Any complex of the two reactants isn't calculated here. Where a Lewis acid meets a base such as NH3 or H2O, the barrier from their complex can be higher by 100 kJ/mol or more."], "members": [{"member": "HF, which leaves F on the centre and gives H–Et", "ωB97M-V": 13.9, "PBE0-D3(BJ)": 9.4, "r²SCAN-D4": -3.8, "ωB97M(2)": 17.6, "CCSD(T)": 24.2}, {"member": "NH3, which leaves NH2 on the centre and gives H–Et", "ωB97M-V": 83.6, "PBE0-D3(BJ)": 72.8, "r²SCAN-D4": 66.6, "ωB97M(2)": 84.8, "CCSD(T)": 85.6}, {"member": "H2O, which leaves OH on the centre and gives H–Et", "ωB97M-V": 53.3, "PBE0-D3(BJ)": 47.0, "r²SCAN-D4": 35.1, "ωB97M(2)": 54.4, "CCSD(T)": 58.0}], "agreement": {"margin": 4.0, "all methods": {"on_each_member's_sign": {"agree": 2, "disagree": 0, "too_close_to_tell": 1}, "on_each_pair's_order": {"agree": 3, "disagree": 0}}, "PBE0-D3(BJ) against ωB97M-V": {"on_each_member's_sign": {"agree": 3, "disagree": 0}, "on_each_pair's_order": {"agree": 3, "disagree": 0}, "mean_difference": -7.2, "mean_absolute_difference_as_percent_of_the_mean_size": 14.3, "mean_absolute_difference_in_changes_between_members_as_percent_of_their_mean_size": 9.0}, "r²SCAN-D4 against ωB97M-V": {"on_each_member's_sign": {"agree": 2, "disagree": 0, "too_close_to_tell": 1}, "on_each_pair's_order": {"agree": 3, "disagree": 0}, "mean_difference": -17.6, "mean_absolute_difference_as_percent_of_the_mean_size": 35.1, "mean_absolute_difference_in_changes_between_members_as_percent_of_their_mean_size": 1.7}, "ωB97M(2) against ωB97M-V": {"on_each_member's_sign": {"agree": 3, "disagree": 0}, "on_each_pair's_order": {"agree": 3, "disagree": 0}, "mean_difference": 2.0, "mean_absolute_difference_as_percent_of_the_mean_size": 4.0, "mean_absolute_difference_in_changes_between_members_as_percent_of_their_mean_size": 3.7}, "CCSD(T) against ωB97M-V": {"on_each_member's_sign": {"agree": 3, "disagree": 0}, "on_each_pair's_order": {"agree": 3, "disagree": 0}, "mean_difference": 5.67, "mean_absolute_difference_as_percent_of_the_mean_size": 11.3, "mean_absolute_difference_in_changes_between_members_as_percent_of_their_mean_size": 11.9}}}]}